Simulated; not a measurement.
{"formula": "La2Ti2O7", "space_group": "Fd-3m", "property": "relaxed structure and formation energy", "method": {"name": "r²SCAN", "program": "dft", "known_error": "On oxides and halides in our tests, it missed measured formation enthalpies by 0.07 eV per atom and volumes by 1% on average. Its competing phases and elements may have used one too. Put on one zero, their energies agreed within 0.13 meV per atom in nine of ten, but about one magnetic run in fifty ended in another state."}, "notes": ["A learned potential took the relaxation's first steps, and DFT finished it. No distortion of lower symmetry was looked for, except any that an order of spins or orbitals brings, so the crystal may be unstable against one.", "The hull is built from a list of measured and predicted phases of these elements, in the same method. Most of those were relaxed by a learned potential and then loosely by DFT, which in a few left the potential's cell as it was.", "In our tests the cohesive energies of 22 transition metals missed by 0.4 eV per atom on average, and a compound carries its elements' errors in proportion.", "A label such as O1 counts that element's sites, in the structure's order.", "The formation energy is relative to double hcp La, ω-Ti (lower in r²SCAN than its usual form) and O₂ molecules.", "The relaxed crystal is itself among the listed phases, one from the Materials Project.", "In a wide-gap oxide of Ti, V, Nb, Ta, Mo or W, the gap in r²SCAN is typically 0 to 15% below the measured edge of absorption, by our tests."], "values": {"formation_energy_eV_per_atom": -3.577, "energy_above_hull_meV_per_atom": 62, "cohesive_energy_eV_per_atom": 6.95, "band_gap_eV": 3.27, "gap_is_direct": true, "least_direct_gap_eV": 3.27, "density_g_per_cm3": 5.69, "volume_Å3_per_atom": 12.88, "magnetic_order": "none", "dimensions_of_bonding": 3, "is_polar": false, "nearest_neighbours_Å": {"Ti–O": 1.99, "La–O": 2.26}, "neighbours": {"La": "8 O (2 at 2.26 and 6 at 2.62 Å, the nearest two 180° apart)", "Ti": "6 O at 1.99 Å [TiO₆ octahedron, angles 86 to 94°]", "O1": "4 La at 2.26 Å", "O2": "2 Ti at 1.99 Å (136° apart) and 2 La at 2.62 Å"}, "shortest_distances_of_other_pairs_Å": {"La–La": 3.69, "La–Ti": 3.69, "Ti–Ti": 3.69}, "lowest_mixture_of_other_formulas": [{"formula": "La4Ti3O12", "space_group": "R-3", "share_of_atoms": 0.691, "formation_energy_eV_per_atom": -3.647, "structure_is_from": "the Materials Project"}, {"formula": "La2Ti4O11", "space_group": "C2/c", "share_of_atoms": 0.309, "formation_energy_eV_per_atom": -3.536, "structure_is_by_analogy": true}], "energy_above_that_mixture_meV_per_atom": 35}, "measured": ["Measured on La2Ti2O7 (layered perovskite, P21): band gap 4.05 eV (powder, UV-Vis diffuse reflectance).", "Measured on La2Ti2O7 (monoclinic perovskite, P21): band gap 3.8 eV.", "Measured on La2Ti2O7 (P21): density 5.6 g/cm³.", "Measured on La2Ti2O7 (P21): optical gap 4.0 eV.", "Measured on La2Ti2O7 (P21): volume 12.65 Å³/atom (diffraction)."], "structure": {"origin_choice": 2, "cell": {"a": 10.428}, "sites": [["La", "16c", 0, 0, 0], ["Ti", "16d", 0.5, 0.5, 0.5], ["O", "8a", 0.125, 0.125, 0.125], ["O", "48f", 0.428, 0.125, 0.125]], "relaxed_in": "r²SCAN", "before_relaxation": {"source": "a calculated one from the Open Quantum Materials Database", "space_group": "Fd-3m", "origin_choice": 2, "cell": {"a": 10.415}, "sites": [["La", "16c", 0, 0, 0], ["Ti", "16d", 0.5, 0.5, 0.5], ["O", "8a", 0.125, 0.125, 0.125], ["O", "48f", 0.4269, 0.125, 0.125]]}}, "notes_on_the_results": {"notes": ["Through its 8 O, La shares edges with 6 La and 6 Ti. Through its 6 O, Ti shares edges with 6 La, and corners with 6 Ti (Ti–O–Ti 136°).", "The crystal lies 62 meV per atom above another structure of this formula, a measured one (COD 1001022) in space group P2_1. That structure has a formation energy of −3.639 eV per atom and 12.7 Å³ per atom, and is listed with 44 atoms in its primitive cell. On its own mesh of k-points, that structure's gap is 3.3 eV in r²SCAN.", "No moments survive from a start with parallel spins.", "The band gap is direct, at Γ."]}, "run_times": {"relaxation_and_ground_state": ["The learned potential PET-MAD, first guess at the structure, which DFT may not use (22 atoms): 11 s on 4 vCPUs (AMD EPYC).", "r²SCAN single point, 2 runs (22 atoms): 14 s (3×3×3 k-mesh, spin-polarised) and 16 s (5×5×5 k-mesh) on 4 vCPUs (AMD EPYC).", "r²SCAN relaxation (22 atoms, 3×3×3 k-mesh, 5 steps): 11 s on 4 vCPUs (AMD EPYC).", "r²SCAN single point with band energies, 2 runs (22 atoms, 3×3×3 k-mesh): 9 s (bands at 2 k-points) and 13 s (bands at 20 k-points) on 4 vCPUs (AMD EPYC).", "Together these used 4.9 vCPU-minutes."]}}